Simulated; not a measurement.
{"material": "amorphous SiO₂/largely crystalline HfO₂ with an oxide layer of 50% Po and 50% Y, at 3.6×10¹⁴ cations/cm²", "family": "thinner and thicker dipole layers between amorphous silica and largely crystalline hafnia", "design": {"dopant": "Y", "codopant": "Po", "share": 50, "cations": 4}, "added_cations_1e14_per_cm2": {"Po": 1.81, "Y": 1.81}, "method": "Learned potentials made this structure. NEP89 quenched the two films, and PET-MAD relaxed them, and then, with every mass set to 25 u, melted the middle of the stack at 5000 K, held it at 3200 K for 4.5 ps, cooled it to 1400 K in 9 ps and then to 100 K, and relaxed it. r²SCAN at 500 eV (PAW, Γ point, dipole correction) then relaxed it for up to 12 steps, towards 0.12 eV/Å. Atoms tagged 0 stayed where the potentials put them, and those tagged 2 moved as one body. The undoped stacks' and crystalline oxides' values were calculated beforehand in the DFT code, with the same PAW files. A threshold shift is the vacuum step of a blank, which is the same stack with a layer of HfO₂, less this stack's. The blank's layer has as many cations as this one. What HSE06 adds to the blank is taken from a blank with eight. No cell was tested for whether bonds still join the silica to the hafnia.", "check_against_measurements": "At this dose the method failed its check. With La, Al and Y, mean shifts from the blank were 0.165 V off, where predicting no shift gives 0.166, though the three came out in the measured order. From the stack with no layer, which wasn't the check's zero, they were 0.05 V off. The measured values were interpolated or scaled from other doses, and the other elements and quantities are unchecked at this one. No measured shift was compared for Po. Measured with Y alone, in other stacks: −0.14 V for 0.1 nm of its oxide, and −0.22 V for 0.7 nm (Zheng et al., IEEE Transactions on Electron Devices, 2022).", "limits": "There is no silicon channel, gate metal or fixed charge, and the layer was put at the interface by hand. The potentials have no explicit long-range electrostatics. PET-MAD's energies favour large dipoles more than r²SCAN's do, so it probably exaggerates differences between layers. The slab's free faces can set its gap. The melt's height is fixed by an assumed volume for each oxide, which the added thickness mostly repeats.", "note": "This is one small glass. Its step scatters from glass to glass by 0.6 to 1.2 V, depending on the layer, so only the mean of many is a prediction. A state's shares are as the DFT code divides it among the atoms, and another division would give other shares.", "zero_of_the_shifts": "The blank only adds HfO₂ to HfO₂, which should shift nothing, yet its vacuum step lies 0.21 ± 0.05 V from that of the stack with no layer, for an unknown cause. So the zero of these shifts is unsure by about that much, and those from the blank were mostly more negative than the measured ones.", "threshold_shift_of_all_cells_V": {"mean": -0.517, "standard_error": 0.073, "cells": 127, "mean_from_the_stack_with_no_layer": -0.297}, "r2SCAN": {"vacuum_step_hafnia_less_silica_eV": -2.206, "slab_gap_eV": 3.42, "highest_filled_state_shares": {"Si": 0.03, "O": 0.94, "Hf": 0.01, "Y": 0.02, "Po": 0.0}, "lowest_empty_state_shares": {"Si": 0.01, "O": 0.46, "Hf": 0.11, "Y": 0.01, "Po": 0.41}, "threshold_shift_V": 0.868, "largest_force_left_eV_per_angstrom": 0.175, "dopants": {"Po": {"effective_coordination_number": 3.04, "oxygen_bond_angstrom": 2.031, "share_of_its_oxygens_on_Si": 0.17, "share_of_its_oxygens_on_Hf": 0.67}, "Y": {"effective_coordination_number": 5.26, "oxygen_bond_angstrom": 2.243, "share_of_its_oxygens_on_Si": 0.55, "share_of_its_oxygens_on_Hf": 0.55}}, "Si_O_Si_bridges": 42, "oxygens_on_one_Si": 12, "O_O_bonds": 0}, "structure_from_the_learned_potentials": {"cell_angstrom": [10.5, 10.5, 28.0], "elements": "Si O O O O Si Si O O O Si O Si O O Si Si O Si Si O O O O O O O Si O O Si O O O O O O O Si O Si Si O O Si O Si O O O O Si O O O O Si O O O Si O O Si O O Si O O Si Si Si O O O O Hf O O Hf Hf O O O O O Hf O O O O O Hf O O O Hf O O O O O O Hf O O Hf Hf Hf O O O O O Hf O O Hf Hf Hf O O Hf O O Hf O O O O Hf Hf O O Hf O Hf O Hf Hf O Hf Hf O Y Y Po O O O O O Po O O", "tags": "11111010010010001101010101001101001111001001101010010010000111100101101111211121121112111212112221221111212212122111111222222121212211222212222211111111111", "positions_angstrom": [[8.395, 1.245, 15.36], [8.56, 7.05, 13.255], [1.713, 8.448, 11.406], [2.287, 0.37, 16.792], [7.572, 2.602, 15.79], [1.683, 9.349, 5.923], [9.216, 6.788, 9.666], [3.358, 4.165, 8.518], [4.925, 0.256, 5.68], [8.748, 9.572, 12.692], [9.61, 0.079, 6.107], [5.833, 0.377, 8.147], [4.075, 1.259, 11.173], [0.012, 7.313, 8.799], [5.95, 8.423, 5.351], [5.747, 9.278, 8.417], [8.431, 2.418, 10.059], [1.455, 4.806, 9.935], [7.364, 8.308, 6.195], [6.132, 3.082, 12.111], [2.105, 6.207, 7.766], [0.49, 3.959, 12.284], [8.967, 1.576, 5.929], [8.773, 1.194, 11.126], [4.511, 8.769, 7.472], [5.582, 8.693, 9.867], [7.072, 8.589, 7.778], [4.584, 9.181, 5.878], [9.276, 1.268, 13.98], [5.277, 0.185, 11.379], [1.116, 0.447, 8.228], [0.528, 2.486, 17.939], [8.209, 4.13, 6.619], [3.106, 8.949, 5.2], [1.052, 7.0, 14.352], [5.491, 5.782, 17.012], [7.062, 3.024, 10.767], [5.247, 0.625, 16.966], [8.014, 2.541, 6.851], [8.266, 6.064, 8.52], [8.162, 8.15, 12.19], [0.682, 6.831, 7.394], [0.907, 7.991, 6.316], [0.453, 0.227, 12.288], [5.386, 9.056, 11.416], [1.533, 2.036, 8.213], [9.364, 0.515, 12.482], [8.243, 2.182, 8.423], [9.704, 5.758, 10.794], [2.145, 10.183, 7.235], [6.48, 2.259, 6.443], [1.54, 10.058, 11.274], [10.131, 0.107, 7.664], [10.202, 5.732, 6.738], [6.1, 4.617, 12.666], [7.892, 6.78, 6.026], [8.597, 5.654, 6.97], [3.987, 2.076, 7.253], [8.492, 9.428, 5.787], [9.746, 3.329, 10.044], [0.146, 4.44, 10.814], [3.326, 6.638, 10.037], [4.569, 2.659, 11.823], [5.31, 1.259, 6.884], [0.48, 10.253, 5.229], [3.613, 1.696, 9.703], [3.064, 2.584, 8.451], [1.198, 10.408, 9.745], [4.108, 8.295, 11.99], [2.675, 5.5, 9.086], [2.924, 7.283, 11.523], [2.17, 7.165, 15.504], [3.445, 2.659, 18.319], [3.546, 7.99, 18.446], [1.96, 9.394, 20.987], [7.147, 0.163, 15.282], [5.7, 1.774, 15.073], [4.066, 0.744, 14.534], [8.958, 9.394, 20.985], [3.863, 9.443, 17.102], [1.752, 6.842, 18.694], [3.71, 9.068, 22.799], [3.726, 0.159, 19.086], [10.492, 4.72, 15.464], [0.222, 0.31, 19.192], [1.956, 1.422, 20.785], [0.043, 4.384, 17.401], [0.083, 5.512, 19.182], [1.218, 7.296, 16.818], [5.459, 4.143, 20.985], [7.267, 0.582, 18.851], [8.96, 4.146, 20.988], [5.531, 7.008, 18.653], [4.964, 3.74, 15.328], [3.709, 1.375, 22.739], [0.208, 6.627, 22.75], [3.711, 0.007, 21.269], [5.647, 8.501, 17.002], [7.209, 6.626, 22.745], [1.96, 4.146, 20.984], [0.218, 8.049, 19.077], [7.231, 8.279, 18.947], [3.134, 5.794, 15.546], [5.258, 1.632, 18.684], [0.212, 3.816, 22.798], [7.383, 5.346, 15.253], [5.459, 7.922, 22.375], [0.208, 0.009, 21.27], [7.286, 4.519, 17.185], [7.208, 3.816, 22.8], [8.964, 5.79, 17.224], [0.208, 9.07, 22.798], [8.957, 1.422, 20.788], [5.793, 3.344, 17.918], [3.868, 4.478, 17.333], [7.126, 5.625, 19.052], [2.077, 2.759, 14.958], [9.201, 1.519, 18.602], [8.998, 7.188, 18.717], [8.958, 7.922, 22.376], [8.96, 6.674, 20.791], [3.71, 6.626, 22.747], [5.458, 2.671, 22.375], [5.457, 1.421, 20.789], [0.209, 1.376, 22.742], [1.95, 1.279, 18.613], [7.207, 9.067, 22.8], [8.718, 8.316, 16.81], [5.457, 6.669, 20.792], [8.718, 3.382, 18.125], [8.959, 2.671, 22.374], [1.958, 7.923, 22.379], [9.109, 0.685, 16.735], [3.955, 5.52, 19.103], [0.209, 5.261, 21.276], [5.46, 9.393, 20.983], [3.71, 5.26, 21.274], [7.21, 1.375, 22.746], [7.316, 9.586, 17.227], [7.21, 5.258, 21.273], [1.958, 6.674, 20.794], [1.959, 2.671, 22.371], [7.21, 0.009, 21.272], [3.709, 3.817, 22.799], [9.455, 6.741, 15.172], [1.594, 4.762, 13.87], [2.077, 0.832, 14.701], [8.507, 7.928, 10.588], [2.776, 6.076, 12.537], [6.537, 2.083, 13.318], [2.8, 0.475, 11.828], [6.564, 8.439, 12.288], [5.556, 5.553, 14.412], [1.962, 4.92, 17.686], [3.111, 8.506, 15.508]]}, "structure_after_r2SCAN": {"cell_angstrom": [10.5, 10.5, 28.0], "elements": "Si O O O O Si Si O O O Si O Si O O Si Si O Si Si O O O O O O O Si O O Si O O O O O O O Si O Si Si O O Si O Si O O O O Si O O O O Si O O O Si O O Si O O Si O O Si Si Si O O O O Hf O O Hf Hf O O O O O Hf O O O O O Hf O O O Hf O O O O O O Hf O O Hf Hf Hf O O O O O Hf O O Hf Hf Hf O O Hf O O Hf O O O O Hf Hf O O Hf O Hf O Hf Hf O Hf Hf O Y Y Po O O O O O Po O O", "tags": "11111010010010001101010101001101001111001001101010010010000111100101101111211121121112111212112221221111212212122111111222222121212211222212222211111111111", "positions_angstrom": [[8.579, 1.46, 15.147], [8.883, 7.498, 13.135], [1.803, 8.37, 11.302], [2.486, 0.521, 16.542], [7.754, 2.807, 15.583], [1.683, 9.349, 5.923], [9.187, 6.864, 9.637], [3.358, 4.165, 8.518], [4.925, 0.256, 5.68], [8.408, 9.964, 12.366], [9.61, 0.079, 6.107], [5.833, 0.377, 8.147], [4.09, 1.249, 11.169], [0.012, 7.313, 8.799], [5.95, 8.423, 5.351], [5.747, 9.278, 8.417], [8.492, 2.591, 9.964], [1.458, 4.922, 9.979], [7.364, 8.308, 6.195], [6.166, 3.177, 11.96], [2.105, 6.207, 7.766], [0.431, 3.993, 12.203], [8.967, 1.576, 5.929], [9.095, 1.491, 11.004], [4.511, 8.769, 7.472], [5.582, 8.711, 9.874], [7.072, 8.589, 7.778], [4.584, 9.181, 5.878], [9.488, 1.432, 13.798], [5.276, 0.17, 11.418], [1.116, 0.447, 8.228], [0.783, 2.716, 17.627], [8.209, 4.13, 6.619], [3.106, 8.949, 5.2], [1.331, 7.108, 14.032], [5.767, 6.022, 16.726], [7.063, 3.072, 10.615], [5.532, 0.853, 16.74], [8.014, 2.541, 6.851], [8.266, 6.064, 8.52], [8.194, 8.395, 12.049], [0.682, 6.831, 7.394], [0.907, 7.991, 6.316], [0.414, -0.022, 12.248], [5.412, 9.04, 11.428], [1.533, 2.036, 8.213], [9.435, 0.659, 12.328], [8.243, 2.182, 8.423], [9.689, 5.93, 10.851], [2.145, 10.183, 7.235], [6.48, 2.259, 6.443], [1.567, 9.967, 11.23], [10.131, 0.107, 7.664], [10.202, 5.732, 6.738], [6.11, 4.733, 12.433], [7.892, 6.78, 6.026], [8.597, 5.654, 6.97], [3.987, 2.076, 7.253], [8.492, 9.428, 5.787], [9.68, 3.646, 9.834], [0.094, 4.59, 10.776], [3.435, 6.641, 9.949], [4.601, 2.652, 11.81], [5.31, 1.259, 6.884], [0.48, 10.253, 5.229], [3.605, 1.689, 9.713], [3.064, 2.584, 8.451], [1.232, 10.39, 9.731], [4.135, 8.292, 12.009], [2.675, 5.5, 9.086], [3.036, 7.239, 11.435], [2.408, 7.302, 15.21], [3.704, 2.883, 17.98], [3.778, 8.259, 18.113], [2.232, 9.717, 20.702], [7.351, 0.371, 15.049], [5.855, 1.933, 14.879], [4.282, 0.74, 14.424], [9.23, 9.717, 20.7], [4.138, 9.676, 16.763], [2.008, 7.13, 18.402], [3.982, 9.391, 22.514], [3.991, 0.433, 18.814], [10.745, 4.876, 15.249], [0.483, 0.59, 18.923], [2.227, 1.744, 20.5], [0.307, 4.628, 17.181], [0.322, 5.817, 18.908], [1.397, 7.414, 16.492], [5.731, 4.465, 20.7], [7.529, 0.841, 18.617], [9.232, 4.469, 20.704], [5.807, 7.26, 18.357], [5.144, 3.906, 15.117], [3.98, 1.698, 22.454], [0.48, 6.95, 22.465], [3.982, 0.33, 20.984], [5.919, 8.731, 16.715], [7.481, 6.949, 22.46], [2.232, 4.468, 20.699], [0.487, 8.335, 18.745], [7.5, 8.55, 18.678], [3.398, 5.96, 15.324], [5.522, 1.894, 18.426], [0.484, 4.139, 22.513], [7.579, 5.513, 14.921], [5.73, 8.244, 22.09], [0.48, 0.332, 20.985], [7.542, 4.746, 16.876], [7.48, 4.139, 22.515], [9.2, 6.022, 16.939], [0.48, 9.392, 22.513], [9.228, 1.745, 20.503], [6.058, 3.621, 17.708], [4.128, 4.722, 17.09], [7.398, 5.909, 18.774], [2.324, 2.751, 14.538], [9.456, 1.791, 18.34], [9.264, 7.438, 18.424], [9.23, 8.245, 22.091], [9.232, 6.996, 20.506], [3.982, 6.948, 22.462], [5.73, 2.993, 22.09], [5.728, 1.744, 20.504], [0.48, 1.698, 22.456], [2.21, 1.513, 18.316], [7.479, 9.39, 22.514], [8.988, 8.554, 16.544], [5.728, 6.992, 20.506], [8.979, 3.645, 17.878], [9.231, 2.993, 22.089], [2.23, 8.246, 22.094], [9.31, 0.898, 16.508], [4.241, 5.814, 18.833], [0.481, 5.584, 20.991], [5.732, 9.715, 20.698], [3.982, 5.582, 20.989], [7.482, 1.698, 22.461], [7.59, 9.818, 16.991], [7.481, 5.581, 20.988], [2.23, 6.996, 20.509], [2.231, 2.994, 22.086], [7.482, 0.332, 20.987], [3.981, 4.14, 22.514], [9.778, 6.963, 14.946], [1.76, 4.745, 13.649], [2.293, 0.828, 14.442], [8.499, 8.091, 10.461], [3.023, 5.97, 12.387], [6.709, 2.229, 13.141], [2.781, 0.47, 11.836], [6.578, 8.329, 12.269], [5.724, 5.711, 14.168], [2.231, 5.146, 17.501], [3.31, 8.672, 15.232]]}, "run_times": ["melt and quench of 2 cells with the learned potential PET-MAD, 64 runs (155 atoms): 2,011 to 4,575 s each on 4 vCPUs (AMD EPYC, Intel Xeon).", "r²SCAN relaxation, 128 runs (155 atoms): 317 to 1,698 s each on 16 vCPUs (AMD EPYC, Intel Xeon).", "HSE06 single point, 4 runs (155 atoms): 602 to 861 s each on 16 vCPUs (AMD EPYC)."]}